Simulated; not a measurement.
{"formula": "Sr3CaPt2", "space_group": "C2/m", "property": "plasma frequency and Fermi velocity", "method": {"name": "r²SCAN", "program": "The DFT code and BoltzTraP2 26.3.1", "known_error": "In our tests on 28 metals, its plasma frequencies missed the measured ones by 13% in the median and were mostly too high, most of all in the magnets Fe and FeSn, at 1.7 and 2.6 times the measured."}, "notes": ["BoltzTraP2 interpolated the bands from 2871 irreducible k-points. The sums over the Fermi surface are at 300 K, without spin–orbit coupling. The plasma frequency is Drude's, unscreened. All electrons are taken to have one mean free path λ, which isn't calculated. Correlations that make electrons heavier are left out."], "values": {"plasma_frequency_eV": 2.01, "rms_fermi_velocity_1e5_m_per_s": 4.07, "resistivity_times_mean_free_path_1e-16_ohm_m2": 52.0, "lowest_plasma_frequency_eV": 1.83, "highest_plasma_frequency_eV": 2.12, "resistivity_times_mean_free_path_along_best_axis_1e-16_ohm_m2": 48.3, "resistivity_times_mean_free_path_along_worst_axis_1e-16_ohm_m2": 60.6}, "structure": {"cell": {"a": 17.296, "b": 4.597, "c": 11.613, "beta": 115.87}, "sites": [["Sr", "4i", 0.0512, 0, 0.2369], ["Sr", "4i", 0.217, 0, 0.6059], ["Sr", "4i", 0.3372, 0, 0.9885], ["Ca", "4i", 0.4266, 0, 0.3441], ["Pt", "4i", 0.142, 0, 0.8224], ["Pt", "4i", 0.3851, 0, 0.5697]], "relaxed_in": "r²SCAN", "starting_structure": "a calculated one from the Alexandria database"}, "ground_state": {"method": "r²SCAN", "program": "dft", "energy_above_hull_meV_per_atom": 22, "magnetic_order": "none"}, "notes_on_the_results": {"notes": ["The plasma frequency is 2.12 eV at 11° from the normal to the ab plane, 2.06 along b and 1.83 at 11° from a, with a root mean square of 2.01. On their own k-mesh, these sums have 0.32 states per eV and atom at the Fermi level.", "The resistivity times λ is 48.3 × 10⁻¹⁶ Ω m² along b, 48.9 at 12° from c and 60.6 at 12° from the normal to the bc plane, with a harmonic mean of 52.0."]}, "run_times": {"this_property": ["r²SCAN single point with band energies, 11 runs (12 atoms, 108 k-points): from 15 s (bands at 58 k-points) to 62 s (bands at 957 k-points) on 16 vCPUs (AMD EPYC), summing to 6.2 min.", "BoltzTraP2, band interpolation and Boltzmann transport, 5 runs (12 atoms, 6 bands): from 2 s (58 irreducible k-points) to 55 s (2,871 irreducible k-points) on 4 vCPUs (AMD EPYC), summing to 67 s.", "Together these used 1.7 vCPU-hours."]}}